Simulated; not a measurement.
{"formula": "CuTiF6", "space_group": "C2/c", "property": "magnetic ordering temperature, exchange couplings and magnons", "method": {"name": "r²SCAN+U (U = 3 eV on Cu and 1.4 eV on Ti) fit to collinear orders' energies, with a classical Monte Carlo", "program": "The DFT code and UppASD 6.0.2", "known_error": "Our tests had too few crystals with such spins to give its error."}, "notes": ["These values belong to the calculated collinear order, which may well not be the real one, and another order would have others.", "The couplings are from the energies of collinear orders, with the relaxed crystal held. 16 runs were made, in cells of up to 32 atoms. The k-meshes have 24 to 48 points.", "The Curie–Weiss temperature is much rougher than an ordering temperature, and can have the wrong sign where couplings compete.", "With the same couplings, quantum spins S would have mean-field and Curie–Weiss temperatures (S + 1)/S times as large as these classical ones.", "With a U the couplings and magnons may still be too strong. Classical spins order too low, which can hide that in the temperature.", "The remaining notes are on the crystal's structure and ground state.", "In our tests on five chlorides and bromides, the gap in r²SCAN with a U was up to 1.5 eV too narrow. We have tested no fluoride, whose gap may be several eV too narrow.", "r²SCAN+U can choose the wrong magnetic order, or give one to a crystal that really has none.", "With a U, an order of the d orbitals can distort a crystal far more than it really does."], "caution": "Some of these results are doubtful; see the notes after them.", "structure": {"cell": {"a": 4.934, "b": 8.538, "c": 9.231, "beta": 93.14}, "sites": [["Cu", "4e", 0, 0.3416, 0.25], ["Ti", "4a", 0, 0, 0], ["F", "8f", 0.1392, 0.1594, 0.1193], ["F", "8f", 0.1858, 0.1507, 0.6223], ["F", "8f", 0.2006, 0.4864, 0.1141]], "relaxed_in": "r²SCAN+U (U = 3 eV on Cu and 1.4 eV on Ti)", "starting_structure": "a calculated one from the Alexandria database"}, "values": {"neel_temperature_K": null}, "ground_state": {"method": "r²SCAN+U", "program": "dft", "energy_above_hull_meV_per_atom": 9, "magnetic_order": "antiferromagnetic"}, "notes_on_the_results": {"notes": ["Without a U, this fit gave KCuF₃ five times its measured temperature, so with spins on Cu none of the figures below is given as a value.", "They are fitted to E = −Σ J e·e over pairs of unit vectors, so a positive J favours parallel spins. There are 7 couplings, out to 9.2 Å, which take in those of longer bonds. The fit has no separate term for 10 bonds within that reach, the shortest at 7.44 Å, so their couplings are either missing or taken in by others. The fit misses the energies by 0.00 meV per spin, where those energies span 0.65 meV per spin. The spins are Cu 1.0 μB, by the orders' net moments.", "The chief couplings in meV, each with the first atom's number of such neighbours and how their spins lie: Cu–Cu −0.04 (2 at 4.93 Å, parallel), +0.03 (4 at 4.93 Å, parallel), −0.01 (2 at 5.35 Å, opposed), 0.00 (2 at 5.35 Å, opposed), 0.00 (2 at 5.58 Å, opposed), −0.25 (2 at 7.10 Å, opposed), 0.00 (2 at 9.23 Å, parallel).", "All of one atom's couplings add up to: Cu +0.56 meV. In such a sum each counts as positive where it favours this order. In the model, parallel spins lie 0.51 meV per spin above this order, with the structure held.", "Cooled in UppASD, the model ends in a spiral or canted state, 0.02 meV per spin below this order. That gain is 5.4% of the cooled state's energy. In that state the Cu–Cu pairs at 4.93 Å that are parallel in this order have a mean cosine of +0.17, and the Cu–Cu pairs at 5.35 Å that are opposed in this order have a mean cosine of 0.00.", "In a classical Monte Carlo (UppASD) the cooled state orders at 0.93 K, against 2.3 K in mean field. That state isn't the collinear order that was calculated. The Curie–Weiss temperature is −1.8 K for these classical spins.", "The remaining notes are on the crystal's structure and ground state.", "The crystal's relaxation began in space group P-31c with 16 atoms in the primitive cell, and didn't keep that symmetry.", "The crystal lies 9 meV per atom above another structure of this formula, one built by analogy in space group P-1."]}, "run_times": {"this_property": ["r²SCAN+U single point, 2 runs (16 atoms, 48 k-points, spin-polarised): 15 to 21 s each on 4 vCPUs (AMD EPYC).", "r²SCAN+U single point, 14 runs (32 atoms, spin-polarised): from 12 s to 39 s (both of those: 24 k-points) on 16 vCPUs, summing to 4.9 min.", "UppASD, classical Heisenberg Monte Carlo temperature scan with the model's ground state (2 spins and 16 couplings per cell, supercells of some thousands of spins): 20 s on 16 vCPUs (Intel Xeon).", "Together these used 86 vCPU-minutes."]}}